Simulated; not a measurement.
{"formula": "SrZr2F11", "space_group": "Ibam", "property": "phonon spectrum", "method": {"name": "harmonic phonons by finite displacements in r²SCAN", "program": "Our DFT code for the forces and phonopy 4.13 for the interpolation, with our own scripts for the force constants and sums", "known_error": "In our tests of r²SCAN, 11 of 136 crystals with a measured structure had an imaginary mode, and in 7 crystals whose lowest mode was at 20i to 73i cm⁻¹, VASP's lay within 9 cm⁻¹ of it."}, "notes": ["The force constants are from frozen waves at 5 distinct wavevectors, on a superlattice that is at least 15 Å across.", "The electrons are smeared by 0.15 eV, which weakens any anomaly that comes from the Fermi surface.", "The zone's boundary is listed only where a wave doubles the cell.", "The k-points can move a metal's low modes far: in our tests a denser mesh raised one by half in one metal, and made a large imaginary one real in another.", "The spectrum is that of this magnetic state, and weak moments that the real metal lacks could hide an instability.", "The dispersion's lines are in the reciprocal axes of the conventional cell, and run from Γ up to the wave that doubles the primitive cell. A point with * is interpolated, which is least sure for the lowest branches, and can make a real mode imaginary. A mode with * that lies below the lowest calculated one may be the interpolation's own error.", "A negative frequency is an imaginary one.", "Wavevectors q are in the reciprocal axes of the conventional cell.", "The remaining notes are on the crystal's structure and ground state.", "r²SCAN can give a metal moments that are too large, or that the real one lacks, and can choose the wrong order."], "caution": "Some of these results are doubtful; see the notes after them.", "values": {"has_imaginary_modes": true, "most_imaginary_frequency_cm-1": -67, "most_imaginary_at": "q = (0, 0, 1)", "highest_frequency_cm-1": 599, "optical_frequencies_at_gamma_cm-1": [-54, -25, -20, 24, 41, 66, 67, 67, 69, 72, 79, 80, 80, 88, 90, 95, 97, 99, 112, 114, 117, 117, 120, 123, 124, 128, 136, 138, 139, 145, 153, 155, 156, 156, 165, 172, 178, 181, 182, 184, 186, 187, 191, 194, 196, 202, 207, 209, 213, 220, 225, 231, 237, 266, 282, 289, 293, 297, 313, 365, 371, 388, 412, 417, 419, 420, 424, 430, 433, 436, 440, 441, 442, 443, 451, 458, 462, 556, 557, 571, 598], "frequencies_at_zone_boundary_cm-1": {"q = (0, 0, 1)": [-67, -18, 31, 46, 46, 47, 52, 52, 52, 59, 65, 69, 74, 75, 78, 78, 81, 83, 94, 94, 99, 113, 119, 121, 128, 129, 131, 131, 134, 135, 135, 136, 145, 152, 155, 155, 161, 169, 171, 176, 179, 180, 182, 184, 186, 190, 196, 200, 201, 201, 203, 217, 218, 218, 235, 238, 265, 280, 287, 295, 295, 314, 368, 375, 391, 405, 417, 419, 419, 427, 430, 435, 439, 441, 442, 444, 453, 454, 456, 458, 536, 557, 570, 599], "q = (1/2, 1/2, 0)": [-65, -38, -16, 2, 30, 50, 52, 55, 56, 58, 60, 66, 70, 75, 79, 81, 88, 92, 94, 99, 105, 105, 109, 112, 116, 121, 121, 128, 128, 136, 144, 145, 149, 150, 152, 153, 154, 157, 157, 169, 173, 173, 184, 188, 199, 202, 204, 208, 209, 212, 215, 217, 220, 220, 255, 257, 264, 267, 281, 282, 316, 318, 372, 372, 382, 385, 418, 419, 420, 426, 436, 438, 438, 440, 440, 444, 444, 455, 456, 457, 555, 557, 577, 585], "q = (0, 1/2, 1/2)": [-48, -48, 36, 36, 42, 42, 48, 48, 58, 58, 68, 68, 80, 80, 82, 82, 89, 89, 96, 96, 98, 98, 116, 116, 121, 121, 123, 123, 134, 134, 136, 136, 143, 143, 153, 153, 163, 163, 176, 176, 182, 182, 186, 186, 188, 188, 198, 198, 202, 202, 218, 218, 223, 223, 230, 230, 269, 269, 288, 288, 311, 311, 367, 367, 400, 400, 419, 419, 422, 422, 431, 431, 439, 439, 444, 444, 452, 452, 457, 457, 548, 548, 588, 588], "q = (1/2, 0, 1/2)": [-47, -47, -38, -38, 44, 44, 59, 59, 61, 61, 69, 69, 75, 75, 79, 79, 96, 96, 97, 97, 102, 102, 107, 107, 114, 114, 124, 124, 129, 129, 133, 133, 149, 149, 155, 155, 159, 159, 165, 165, 174, 174, 185, 185, 202, 202, 203, 203, 213, 213, 214, 214, 225, 225, 254, 254, 267, 267, 280, 280, 318, 318, 370, 370, 385, 385, 419, 419, 422, 422, 434, 434, 441, 441, 442, 442, 452, 452, 453, 453, 557, 557, 581, 581]}, "dispersion_cm-1": {"(ζ, 0, 0)": {"ζ = 0": [-54, -25, -20, 0, 0, 0, 24, 41, 66, 67, 67, 69, 72, 79, 80, 80, 88, 90, 95, 97, 99, 112, 114, 117, 117, 120, 123, 124, 129, 136, 138, 139, 145, 153, 155, 156, 156, 165, 172, 178, 181, 182, 184, 186, 187, 191, 194, 196, 202, 207, 209, 213, 220, 225, 231, 237, 266, 282, 289, 293, 297, 313, 365, 371, 388, 412, 417, 419, 420, 424, 430, 433, 436, 440, 441, 442, 443, 451, 458, 462, 556, 557, 571, 598], "ζ = 1/2*": [-61, -56, -28, 28, 43, 48, 48, 62, 64, 67, 67, 71, 74, 78, 79, 86, 86, 87, 96, 103, 103, 103, 105, 108, 113, 115, 117, 123, 129, 129, 138, 143, 147, 150, 151, 154, 158, 161, 162, 167, 173, 174, 184, 184, 200, 200, 204, 206, 210, 213, 215, 218, 224, 225, 254, 254, 267, 267, 278, 281, 318, 319, 370, 371, 383, 388, 418, 419, 420, 426, 433, 437, 437, 441, 443, 444, 450, 451, 452, 456, 556, 558, 578, 584], "ζ = 3/4*": [-68, -36, -31, 35, 52, 55, 56, 58, 61, 63, 68, 68, 70, 74, 77, 81, 88, 93, 93, 96, 98, 100, 112, 116, 121, 125, 127, 130, 132, 135, 138, 142, 143, 146, 150, 156, 157, 164, 165, 173, 174, 178, 184, 187, 192, 201, 201, 202, 206, 208, 212, 215, 219, 225, 233, 243, 271, 273, 284, 288, 304, 318, 368, 377, 383, 397, 418, 419, 419, 426, 431, 438, 438, 441, 443, 444, 448, 454, 456, 456, 543, 563, 566, 595], "ζ = 1": [-67, -18, 31, 46, 46, 47, 52, 52, 52, 59, 65, 69, 74, 75, 78, 78, 81, 83, 94, 94, 99, 113, 119, 121, 128, 129, 131, 131, 134, 135, 135, 136, 145, 152, 155, 155, 161, 169, 171, 176, 179, 180, 182, 184, 186, 190, 196, 200, 201, 201, 203, 217, 218, 218, 235, 238, 265, 280, 287, 295, 295, 314, 368, 375, 391, 405, 417, 419, 419, 427, 430, 435, 439, 441, 442, 444, 453, 454, 456, 458, 536, 557, 570, 599]}, "(0, ζ, 0)": {"ζ = 0": [-54, -25, -20, 0, 0, 0, 24, 41, 66, 67, 67, 69, 72, 79, 80, 80, 88, 90, 95, 97, 99, 112, 114, 117, 117, 120, 123, 124, 129, 136, 138, 139, 145, 153, 155, 156, 156, 165, 172, 178, 181, 182, 184, 186, 187, 191, 194, 196, 202, 207, 209, 213, 220, 225, 231, 237, 266, 282, 289, 293, 297, 313, 365, 371, 388, 412, 417, 419, 420, 424, 430, 433, 436, 440, 441, 442, 443, 451, 458, 462, 556, 557, 571, 598], "ζ = 1/2*": [-62, -26, 20, 39, 41, 42, 51, 57, 58, 66, 66, 67, 76, 78, 78, 84, 84, 88, 94, 101, 105, 106, 106, 114, 119, 123, 127, 127, 131, 131, 133, 137, 146, 147, 148, 151, 161, 166, 174, 178, 182, 182, 183, 186, 189, 192, 194, 200, 201, 204, 217, 220, 220, 225, 230, 231, 268, 269, 287, 289, 310, 312, 366, 367, 397, 403, 417, 419, 420, 425, 431, 432, 438, 440, 442, 447, 450, 453, 456, 458, 543, 553, 588, 588], "ζ = 1": [-67, -18, 31, 46, 46, 47, 52, 52, 52, 59, 65, 69, 74, 75, 78, 78, 81, 83, 94, 94, 99, 113, 119, 121, 128, 129, 131, 131, 134, 135, 135, 136, 145, 152, 155, 155, 161, 169, 171, 176, 179, 180, 182, 184, 186, 190, 196, 200, 201, 201, 203, 217, 218, 218, 235, 238, 265, 280, 287, 295, 295, 314, 368, 375, 391, 405, 417, 419, 419, 427, 430, 435, 439, 441, 442, 444, 453, 454, 456, 458, 536, 557, 570, 599]}, "(0, 0, ζ)": {"ζ = 0": [-54, -25, -20, 0, 0, 0, 24, 41, 66, 67, 67, 69, 72, 79, 80, 80, 88, 90, 95, 97, 99, 112, 114, 117, 117, 120, 123, 124, 129, 136, 138, 139, 145, 153, 155, 156, 156, 165, 172, 178, 181, 182, 184, 186, 187, 191, 194, 196, 202, 207, 209, 213, 220, 225, 231, 237, 266, 282, 289, 293, 297, 313, 365, 371, 388, 412, 417, 419, 420, 424, 430, 433, 436, 440, 441, 442, 443, 451, 458, 462, 556, 557, 571, 598], "ζ = 1/2*": [-52, -43, 18, 32, 35, 43, 43, 55, 55, 59, 60, 71, 76, 76, 78, 82, 84, 87, 91, 94, 103, 110, 111, 118, 124, 125, 126, 126, 132, 137, 138, 143, 143, 147, 156, 160, 162, 166, 172, 173, 179, 183, 185, 186, 186, 187, 194, 199, 202, 205, 205, 215, 219, 222, 234, 236, 265, 281, 288, 294, 296, 313, 366, 373, 389, 408, 418, 420, 421, 423, 430, 434, 439, 441, 441, 444, 446, 453, 458, 459, 548, 556, 571, 598], "ζ = 1": [-67, -18, 31, 46, 46, 47, 52, 52, 52, 59, 65, 69, 74, 75, 78, 78, 81, 83, 94, 94, 99, 113, 119, 121, 128, 129, 131, 131, 134, 135, 135, 136, 145, 152, 155, 155, 161, 169, 171, 176, 179, 180, 182, 184, 186, 190, 196, 200, 201, 201, 203, 217, 218, 218, 235, 238, 265, 280, 287, 295, 295, 314, 368, 375, 391, 405, 417, 419, 419, 427, 430, 435, 439, 441, 442, 444, 453, 454, 456, 458, 536, 557, 570, 599]}}, "density_of_states": {"bin_width_cm-1": 40, "percent_of_modes": [2, 12, 12, 14, 10, 11, 4, 4, 0, 4, 9, 8, 0, 2, 3], "percent_imaginary": 3.5}, "mean_frequency_cm-1": null, "zero_point_energy_meV_per_atom": null, "vibrational_entropy_J_per_K_mol_atoms": null, "isochoric_heat_capacity_J_per_K_mol_atoms": null}, "structure": {"cell": {"a": 7.865, "b": 10.337, "c": 11.238}, "sites": [["Sr", "4a", 0, 0, 0.25], ["Zr", "8j", 0.1334, 0.3224, 0], ["F", "4d", 0.5, 0, 0], ["F", "8j", 0.1292, 0.7182, 0], ["F", "16k", 0.1036, 0.1874, 0.13], ["F", "16k", 0.241, 0.0813, 0.3728]], "relaxed_in": "r²SCAN", "starting_structure": "a calculated one from the Alexandria database"}, "ground_state": {"method": "r²SCAN", "program": "our DFT code", "energy_above_hull_meV_per_atom": 96, "magnetic_order": "ferromagnetic", "kind_of_order_is_decided_in_this_method": false}, "notes_on_the_results": {"notes": ["The imaginary modes weren't calculated again with more k-points, although too few can make one where the bands are steep.", "There are imaginary modes at 5 of the 5 wavevectors that were calculated. The lowest calculated mode is 67i cm⁻¹ at the zone-boundary point q = (0, 0, 1). It has 84% of its kinetic energy on F and 13% on Zr. F moves furthest. So in r²SCAN the crystal would distort at 0 K, but that functional can invent such a mode in a magnetic metal. In our test it gave a stable ferromagnet (hcp Co) a mode of about 250i cm⁻¹ in two codes, where PBEsol has a real one at 266 cm⁻¹.", "The sums over the modes don't count as values, since they need every mode to be real. With every imaginary mode, which is 3.5% of all, taken as a real one of the same size, the sums over the zone give a mean frequency of 225 cm⁻¹, a zero-point energy of 41.9 meV per atom, and at 298 K an entropy of 31.1 and a heat capacity of 22.0 J/(K·mol of atoms). The lowest gap in the spectrum runs from 320 to 365 cm⁻¹.", "It's calculated as a metal, without LO–TO splitting, so if the real crystal has a gap, the top of each band of modes may be too low.", "The forces are those of its calculated ferromagnetic order at 0 K.", "The remaining notes are on the crystal's structure and ground state.", "The magnetic order is undecided, since a rougher run with opposed spins, which are slight within the atomic spheres, ended near or below parallel spins and wasn't followed up.", "The ground state's Fermi level lies about 0.1 eV below a gap of about 6.7 eV, with 2 holes between them for every 28 atoms. The crystal's carriers and moments are those of holes in its anions' p bands. A functional without exact exchange spreads such holes too far, and so can a hybrid on the same symmetric structure. A real crystal would probably trap them, on single anions or in bonds between two, and not be a magnetic metal."]}, "run_times": {"this_property": ["Our DFT code, r²SCAN single point, 108 runs (spin-polarised): from 29 s (28 atoms, 128 k-points) to 4.2 min (56 atoms, 64 k-points) on 16 vCPUs, summing to 4.5 h.", "phonopy, phonon spectrum and thermal properties from given force constants (28 atoms): 3 s on 4 vCPUs (Intel Xeon).", "phonopy, phonon density of states from given force constants (28 atoms): 2 s on 4 vCPUs (Intel Xeon).", "phonopy, phonon dispersion from given force constants (28 atoms): 2 s on 4 vCPUs (Intel Xeon).", "Together these used 72 vCPU-hours."]}}